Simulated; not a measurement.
{"formula": "YNiRuSi2", "space_group": "I-4m2", "property": "orbital make-up of the electronic states", "method": {"name": "r²SCAN, with Löwdin's projections of the states", "program": "our DFT code", "known_error": "In our tests on 61 crystals, our DFT code and VASP agreed within 0.05 eV on a centre and 1 point on a share nine times in ten, but another choice of orbitals often changes a share by 10 to 60% of itself, and typically moves a centre by 0.1 eV, or by 0.3 for an early metal's d and 0.7 for a metal's p."}, "notes": ["Our DFT code projects the states on free atoms' orbitals, made orthogonal by Löwdin's method, and our own script averages over energy, so counts and shares are approximate.", "A shell's centre is the mean energy of the middle 80% of its filled states, over all its element's atoms, and its marks are the means around their 10% and 90% points. Its count includes its share of the bonds, so a formally empty shell has one too.", "Energies are from the Fermi level, and states are counted down to −12 eV, or −17 for Y 4d and Si 3p. A shell may have gaps between its marks, so its centre is a mean and needn't be a level. Weight in a distant band can pull a mark far out, and the centre too.", "Densities of states are of both spins, and are converged to about 5%, except beside narrow peaks and in dips. Those at the Fermi level are averaged over about 0.1 eV, so beside a steep edge they take in its tail.", "The rest of the states lies in shells that aren't named, such as most elements' outer s, or in no orbital, as between the atoms. Most metals' empty p shells aren't projected on, so their neighbours' counts and shares take in part of that weight.", "The d shell of Y is wide enough to take in part of the neighbours' states, so its weight in the filled states and at the Fermi level can be too high."], "values": {"filled_shells": {"Y 4d": {"electrons_per_atom": 2.2, "centre_eV": -2.96, "lower_mark_eV": -8.1, "upper_mark_eV": -0.4}, "Ni 3d": {"electrons_per_atom": 8.8, "centre_eV": -2.6, "lower_mark_eV": -4.1, "upper_mark_eV": -1.5}, "Ru 4d": {"electrons_per_atom": 7.6, "centre_eV": -2.98, "lower_mark_eV": -5.5, "upper_mark_eV": -1.1}, "Si 3p": {"electrons_per_atom": 2.9, "centre_eV": -3.87, "lower_mark_eV": -6.5, "upper_mark_eV": -1.4}}, "states_at_the_fermi_level_per_eV_per_atom": 0.47, "mean_states_per_eV_per_atom_in_ranges_from_the_fermi_level": {"−1.5 to 0 eV": 0.51, "−0.3 to 0 eV": 0.37, "0 to 0.3 eV": 0.51, "0 to 1.5 eV": 0.51}, "shares_at_the_fermi_level_percent": {"Ru 4d": 28, "Y 4d": 26, "Si 3p": 19, "Ni 3d": 18, "the rest": 10}, "states_at_the_fermi_level_per_eV_per_atom_of_its_element": {"Y 4d": 0.62, "Ni 3d": 0.41, "Ru 4d": 0.65, "Si 3p": 0.22}}, "structure": {"cell": {"a": 3.951, "c": 9.973}, "sites": [["Y", "2a", 0, 0, 0], ["Ni", "2c", 0, 0.5, 0.25], ["Ru", "2d", 0, 0.5, 0.75], ["Si", "4e", 0, 0, 0.3756]], "relaxed_in": "r²SCAN", "starting_structure": "a calculated one, made by putting other elements into a structure from the Materials Project or the Crystallography Open Database and relaxing it with the learned potential PET-OMat"}, "ground_state": {"method": "r²SCAN", "program": "our DFT code", "energy_above_hull_meV_per_atom": 15, "magnetic_order": "none"}, "notes_on_the_results": {"notes": ["Within 1.5 eV of the Fermi level the density of states, per eV and atom and averaged over about 0.1 eV, is highest (0.98) at the lower end of that range. Within 1.5 eV of the Fermi level it is lowest (0.27) at the upper end of that range."]}, "run_times": {"this_property": ["Our DFT code, r²SCAN single point with density of states (5 atoms, 10×10×10 k-mesh, 18×18×18 k-mesh for the density of states): 60 s on 4 vCPUs (AMD EPYC)."]}}